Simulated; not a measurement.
{"formula": "Sc5NiPt4", "space_group": "P4/mmm", "property": "optical response and colour of a metal", "method": {"name": "r²SCAN", "program": "dft", "known_error": "In our tests on 21 metals, its reflectance near 633 nm missed the measured one by 4 percentage points in the median, but by 19 to 28 in copper, TiN and AuAl₂, and in an earlier test by 38 in VN."}, "notes": ["The spectrum is that of independent particles, without local fields or spin–orbit coupling. The free electrons' damping isn't calculated, but taken as 0.1 eV. The transitions between bands are smeared by 0.1 eV, and their lifetimes, which would smooth peaks and dips, are left out.", "A reflectance is a flat surface's at normal incidence, and the colour is that of its mirror reflection in daylight. They and ε are means over polarisations. The film is free-standing and has that mean ε, and the sunlight is AM1.5G. The sphere is far smaller than the wavelength, and a value for a range is a mean over photon energy. The dip is the lowest clear local minimum from 390 to 750 nm, and its place is only rough.", "The lowest plasmon is taken as the first energy at which ε₁ rises through zero with an ε₂ under 2, or under 5 if that zero is sharp. The strongest peak of energy loss can lie far higher. Over 8 eV ε₁ often grazes zero, so the plasmon can be many eV wide, and another zero could have counted. Its energy hasn't been tested against measurement."], "structure": {"cell": {"a": 3.265, "c": 16.247}, "sites": [["Sc", "1a", 0, 0, 0], ["Sc", "2g", 0, 0, 0.2035], ["Sc", "2g", 0, 0, 0.4055], ["Ni", "1d", 0.5, 0.5, 0.5], ["Pt", "2h", 0.5, 0.5, 0.102], ["Pt", "2h", 0.5, 0.5, 0.3049]], "relaxed_in": "r²SCAN", "starting_structure": "a calculated one from the Alexandria database"}, "values": {"unscreened_plasma_energy_of_free_electrons_eV": 6.71, "least_unscreened_plasma_energy_over_polarisations_eV": 6.21, "polarisation_of_plasmon_and_onset": "across c", "lowest_plasmon_eV": 12.24, "interband_onset_eV": null, "reflectance_percent": {"450 nm": 24, "550 nm": 49, "633 nm": 60, "650 nm": 62}, "permittivity_at_633_nm": {"ε1": -6.1, "ε2": 7.3}, "dip_in_reflectance": {"wavelength_nm": 430, "reflectance_percent": 23}, "interband_ε2": {"0.5 eV": 13, "0.75 eV": 7.3, "1 eV": 11, "1.25 eV": 7.7, "1.5 eV": 7.1, "2 eV": 6.5, "3 eV": 4.8, "5 eV": 18}, "plasmonic_quality_−ε1/ε2_at_633_nm": 0.83, "colour_CIELAB": {"L*": 75, "a*": 3, "b*": 30, "C*": 30}, "sunlight_absorbed_by_an_opaque_piece_percent": 36, "daylight_through_a_10_nm_film_percent": 55, "width_of_hyperbolic_range_eV": 0.0, "absorption_of_a_small_sphere_in_water_um2_per_um3": {"400 to 700 nm": 30, "700 to 1350 nm": 5.9}, "mean_interband_ε2_from_800_to_2500_nm": 8.6}, "ground_state": {"method": "r²SCAN", "program": "dft", "energy_above_hull_meV_per_atom": 18, "magnetic_order": "none"}, "notes_on_the_results": {"notes": ["The free electrons' plasma energy is 6.71 eV (6.9 across c and 6.2 along c). The plasmon is given for light polarised across c, where the crystal conducts best. That polarisation's ε₁ first rises through zero at 2.56 eV, but with an ε₂ of 4.2 that is too damped to count as a plasmon. With such a loss a zero counts only if its width is under a fifth of its energy, and this one's width is 0.72 eV. The lowest zero that is sharp, or has little loss, is the plasmon at 12.24 eV.", "Up to 8 eV, the mean ε₂ of the transitions between bands has local peaks of 11 at 1.0 eV and 18 at 5.0 eV. For light polarised across c, the ε₂ of the transitions between bands is already over 1 at 0.3 eV, the lowest energy that is looked at, so no onset is given. A clear window, in which it stays under 1 just above the plasmon, is looked for only where the plasmon lies under 5 eV.", "At 633 nm, depending on the polarisation, it reflects 61% across c and 58% along c, a contrast of 4 points by the unrounded values.", "Between 0.5 and 5 eV, a small sphere of it in water absorbs with its most prominent peak at 2.36 eV, where its cross-section for each volume is 46 μm² per μm³ and ε is −2.5 + 4.9i for the polarisation that absorbs most. The sphere's plasmon needs ε₁ near −3.5 and a small ε₂.", "From 2.42 eV to 2.56 eV, ε₁ is negative for one polarisation and positive for another, and that is the widest of several such stretches. But to count as hyperbolic it has to be larger in size than ε₂ in both, and no such range is 0.05 eV wide. Within that stretch it comes nearest at 2.49 eV, where ε is −0.87 + 4.3i across c and 1.0 + 5.1i along c."]}, "run_times": {"this_property": ["r²SCAN single point with independent-particle optics (10 atoms, 507 k-points, 180 bands, k·p interpolation between the k-points): 2.7 min on 4 vCPUs (AMD EPYC)."]}}